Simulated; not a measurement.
{"formula": "LaPtZn2Si", "space_group": "Imm2", "property": "electric field gradients and quadrupole couplings", "method": {"name": "r²SCAN", "program": "dft", "known_error": "These runs use's own PAW data, which differ from the ground state's."}, "notes": ["The gradients are for atoms at rest. Vzz is the tensor's principal value of largest size. A coupling is the size of eQVzz/h, for the isotope's tabulated quadrupole moment Q (Stone, IAEA, INDC(NDS)-0833, 2021). A site's number counts its element's sites in the structure's order.", "Spin–orbit coupling is left out, which can move the gradients at and beside Pt. In our tests it moved some heavy elements' by next to nothing, and Bi's in Bi₂Se₃ by over half.", "We haven't compared a gradient at Pt with measurement, so the known error doesn't cover it."], "caution": "Some of these results are doubtful; see the notes after them.", "structure": {"cell": {"a": 4.284, "b": 4.282, "c": 10.229}, "sites": [["La", "2a", 0, 0, 0], ["Pt", "2b", 0, 0.5, 0.2381], ["Zn", "2a", 0, 0, 0.3823], ["Zn", "2b", 0, 0.5, 0.7497], ["Si", "2a", 0, 0, 0.6238]], "relaxed_in": "r²SCAN", "starting_structure": "a calculated one from the Alexandria database"}, "values": {"sites": {"La": {"Vzz_1e21_V_per_m2": -1.74, "asymmetry": 0.07, "isotope": "139La", "quadrupole_coupling_size_MHz": 8.68, "highest_NQR_line_MHz": 1.86}, "Pt": {"Vzz_1e21_V_per_m2": 12.6, "asymmetry": 0.47, "Vzz_axis": "along b"}, "Zn1": {"Vzz_1e21_V_per_m2": 1.72, "asymmetry": 0.23, "isotope": "67Zn", "quadrupole_coupling_size_MHz": 5.07, "highest_NQR_line_MHz": 1.5}, "Zn2": {"Vzz_1e21_V_per_m2": 1.93, "asymmetry": 0.65, "isotope": "67Zn", "quadrupole_coupling_size_MHz": 5.68, "highest_NQR_line_MHz": 1.59}, "Si": {"Vzz_1e21_V_per_m2": 1.91, "asymmetry": 0.85}}}, "ground_state": {"method": "r²SCAN", "program": "dft", "energy_above_hull_meV_per_atom": 73, "magnetic_order": "none"}, "notes_on_the_results": {"notes": ["By Löwdin's projections in the DFT code, Pt's d orbitals hold 9.14 electrons, and dxy + dx²−y² − (dxz + dyz)/2 − dz² is −0.12, with z along the axis of Vzz. These counts move charge from anions to cations, so they compare only between sites with like neighbours, and to about 0.03 electron. A positive imbalance makes Vzz more positive, but uneven p orbitals, which aren't counted, often outweigh it.", "The gradient at Pt is what is left of large parts that cancel.", "At La, Zn1, Zn2 and Si, a coarser mesh of k-points may change the gradient by up to a quarter, or by 0.04 × 10²¹ V/m² where it is small.", "Where the asymmetry is near 1, Vzz's sign and axis say little."]}, "run_times": {"this_property": ["r²SCAN single point with electric field gradients (5 atoms, 4,320 k-points): 1.8 min on 4 vCPUs (Intel Xeon).", "r²SCAN single point with electric field gradients on a coarser k-mesh as a check (5 atoms, 2,025 k-points): 57 s on 4 vCPUs (Intel Xeon).", "r²SCAN single point (5 atoms, 960 k-points): 31 s on 4 vCPUs (AMD EPYC).", "Together these used 13 vCPU-minutes."]}}